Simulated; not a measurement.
{"formula": "NaLiSO4", "space_group": "P31c", "property": "elastic stiffness", "method": {"name": "r²SCAN, from the stresses under strains of about 1% with the atoms relaxed, at 0 K", "program": "dft", "known_error": "In our tests of r²SCAN on semiconductors and insulators without moments, the bulk modulus was typically 6% from the measured one (167 crystals), and the shear modulus 4%, mostly too high (57)."}, "notes": ["The constants are the independent ones, in Voigt's notation, with x along a and y in the plane of a and b.", "The first three moduli are a polycrystal's, as Hill's means of Reuss's and Voigt's bounds, and they give the sound speeds and the Debye temperature. The hydrostatic bulk modulus is a single crystal's, in the limit of zero pressure. The minimum conductivity is Cahill's estimate of what vibrations alone would carry in the same solid fully disordered, at high temperature, and isn't the crystal's.", "An elastically stable crystal can still have unstable vibrations.", "The remaining notes are on the crystal's structure and ground state.", "The gap in r²SCAN is typically 20 to 30% too narrow, by our tests."], "values": {"bulk_modulus_GPa": 44.5, "shear_modulus_GPa": 25.4, "young_modulus_GPa": 64.1, "poisson_ratio": 0.26, "elastically_stable": true, "elastic_constants_GPa": {"C11": 67.9, "C12": 24.9, "C13": 30.2, "C33": 104, "C44": 28.1, "C15": -1.8}, "density_g_per_cm3": 2.55, "hydrostatic_bulk_modulus_GPa": 43.5, "bulk_modulus_bounds_GPa": [43.5, 45.6], "shear_modulus_bounds_GPa": [25.0, 25.9], "universal_anisotropy_index": 0.21, "bulk_over_shear_modulus": 1.75, "young_moduli_along_x_y_z_GPa": [54.6, 54.6, 84.5], "linear_compressibilities_along_x_y_z_per_TPa": [9.43, 9.43, 4.13], "longitudinal_sound_speed_km_per_s": 5.54, "transverse_sound_speed_km_per_s": 3.16, "mean_sound_speed_km_per_s": 3.51, "debye_temperature_K": 460, "minimum_lattice_thermal_conductivity_W_per_m_K": 1.3}, "measured": ["Measured: density 2.54 g/cm³ (hexagonal)."], "structure": {"cell": {"a": 7.597, "c": 9.835}, "sites": [["Na", "6c", 0.0263, 0.4813, 0], ["Li", "6c", 0.037, 0.791, 0.2287], ["S", "2a", 0, 0, 0.4885], ["S", "2b", "1/3", "2/3", 0.2947], ["S", "2b", "1/3", "2/3", 0.7261], ["O", "2a", 0, 0, 0.3351], ["O", "2b", "1/3", "2/3", 0.1448], ["O", "2b", "1/3", "2/3", 0.8762], ["O", "6c", 0.0983, 0.2119, 0.0383], ["O", "6c", 0.1593, 0.6831, 0.6748], ["O", "6c", 0.2293, 0.7742, 0.347]], "relaxed_in": "r²SCAN", "starting_structure": "a measured one from the Crystallography Open Database"}, "ground_state": {"method": "r²SCAN", "program": "dft", "energy_above_hull_meV_per_atom": 0, "magnetic_order": "none"}, "run_times": {"this_property": ["r²SCAN relaxation in a fixed cell for the elastic constants, 5 runs (42 atoms, 48 k-points): from 17 s (4 steps) to 54 s (5 steps) on 16 vCPUs, summing to 3.5 min."]}}